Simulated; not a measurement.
{"property": "capture of carriers at a defect's level", "host": "wurtzite GaN", "formula": "GaN", "space_group": "P6_3mc", "defect": "an interstitial F next to an interstitial H", "symbol": "F_i–H_i", "level": "(+2/+1)", "method": "Every value is calculated by DFT, and not measured, in our plane-wave PAW DFT code. Each is under its method's name: the screened hybrid HSE06; DD-r²SCAN, which is r²SCAN with a share of 1/ε∞ = 0.184 of unscreened exact exchange; the middle-range hybrid HISS; or plain r²SCAN, whose gap is too narrow. The cell has 156 sites, on r²SCAN's lattice, with one mean-value k-point and smooth cutoffs centred on 510 eV (HSE06 and HISS) and 570 eV (DD-r²SCAN and r²SCAN). Each charge's start came from a search of many sites, shapes and spins in r²SCAN and HSE06, on an earlier build. HSE06 relaxed those starts. To find two states that a downhill path joins, one charge's structure is then given the other charge and relaxed. Each method relaxed both states at those spins, and followed each along the line through the minima, with closed shells kept unpolarised. Lower electronic states were searched for at both minima's structures, and not at the other points. The points take a looser SCF tolerance than the default, which moved a test's energy by under 0.2 meV. Where the carrier leaves its orbital on the defect, the difference of the two curves is extended as a straight line. Levels have Kumagai and Oba's correction (Phys. Rev. B 89, 195205), and count from that method's own band edges. The ions beyond the cell are added, as a second vibration that a point charge displaces, to the relaxation energies, Huang–Rhys factors, light, barriers and cross-sections. Cross-sections follow Alkauskas, Yan and Van de Walle (Phys. Rev. B 90, 075202), on each method's anharmonic curves. All take HSE06's electron–phonon coupling with the bands within 26 meV of the edge, uncorrected for the cell's charge, and a point charge's Sommerfeld factor at HSE06's harmonic mean mass. That analysis is by our own code. There is no spin–orbit coupling, dispersion term, vibrational entropy or narrowing of the gap by vibrations.", "lab_check": {"result": "This kind missed most of the marks that were set before it was compared with measurements. Only its levels passed. The figures are HSE06's, mostly for Si, Ge and GaN, and no gate oxide or silicon nitride was checked.", "levels": "Passed in HSE06 and DD-r²SCAN, and missed in the other two. 55 of 57 were found, and missed by 0.13 eV on average (10% of the gap), and by up to 0.67. DD-r²SCAN's missed by 0.13, HISS's by 0.18 and r²SCAN's by 0.28. Differences within a host missed by 0.14 eV, which is 90% of their mean size, though those over 0.2 eV had the right sign in 93% of pairs. The only three in oxides (Ga₂O₃ and ZnO) were all about 0.4 eV too shallow (34 to 71% of their depth). HSE06's gaps of GaN and AlN are 8% too narrow, and the other hybrids' 5 to 16% too wide. Oxides' gaps may be further off.", "relaxation_energies": "Missed. 20 were too large by 0.17 eV on average (53% of the measured mean), as an offset and not a factor, and the other hybrids' were larger still. In GaN about 0.07 eV of that comes from how the measured ones are defined. Changes within a host were good to 28%, and those over 0.1 eV had the right sign in 96% of pairs. Ten phonon energies were 37% too low, largely as they leave out the ions beyond the cell.", "light": "Missed. All 16 energies were too low, by 0.45 eV on average (17%; DD-r²SCAN's missed by 12% and HISS's by 11%) and by up to 1.3 in ZnO, though changes over 0.2 eV within a host all had the right sign. Ten widths in GaN were within 11% on average, but their order was unreliable.", "cross_sections": "Missed badly. 30 of 44 got a value. The 16 that release under three times their relaxation energy were off by a median factor of 10, and by up to 10⁵. The other 14 were off by a median factor of about 6,000, and by up to 10¹⁰ or more, nearly all too low, as were all 7 at attractive centres.", "barriers": "Missed. The cross-sections' own had a value for only 11, which missed by 0.02 eV on average, or as much as their size. Of the 16 classical barriers on the curves, 8 were under 0.1 eV, and the rest were 0.12 to 2.3 eV. So a high barrier or a small cross-section here doesn't show that the real capture is slow."}, "known_error": "A random sample, of 69 levels of 25 defects, was repeated in HSE06 in a cell about twice as large, at one k-point. In gaps over 2 eV the levels moved by 0.3% of the gap on average, the relaxation energies by 1.5% of their mean and the barriers by 5% of theirs. In narrower gaps those were 1.3%, 7% and 27%, the last mostly in a few cases. Cross-sections typically moved under twofold, but at worst by over 10⁵ (in Ge). By the later, fuller set of those repeats, about one in nine distances between the minima, and one in seven Huang–Rhys factors, moved by 10% or more. Searching 26 crossings in all coordinates changed their barriers by about 20% of their mean, and lowered 5 by over 0.1 eV. In a small cell, VASP's HSE06 repeated 172 sums of the two relaxation energies to 0.3% of their mean in the wider gaps, and to 0.5% in the narrower. In one more it ended in another electronic state, and was 55% higher. A barrier that rests on an extended curve is rough. Searching 61 defects again, with three times the random moves, found a lower state at 7 of their 183 stable charges (4%).", "definitions": "Q is the mass-weighted distance along the straight line from the higher charge's minimum (x = 0) to the lower's (x = 1). A charge's relaxation energy is its energy at the other's structure above its own minimum. Its phonon energy is from the cell's curvature along Q about that minimum, and its Huang–Rhys factor counts the phonons in its relaxation. A barrier on the curves is the least classical energy at which the two states meet, with the carrier at its band's edge. Tunnelling or a crossing off the line can make a real activation energy far lower, and a repulsive centre's field adds to it. Marcus's is (released − λ)²/4λ, for the mean relaxation energy λ, where the two are within twofold. A capture is inverted if it releases more than the final charge's relaxation energy. Light's energies are vertical ones, between the level and that band's edge. They're given where they lie in the gap and both charges keep the carrier on the defect, and don't show that it glows. A width is at half height, for a Gaussian. It takes one vibration along the line for all those in the cell, and so is narrower than they would give wherever soft and stiff ones both take part. A cross-section is for direct capture by many phonons alone, into one final structure, and is the coefficient over √(3kT/m), with the density-of-states mass. It leaves out capture through excited or hydrogen-like states, other vibrations, Auger capture and light, so a real one can be far larger. The carrier is taken to be in its band, though many oxides trap holes by themselves. A host's atom between the sites, with an empty site beside it, has sometimes just swung aside by about 1 Å, with its bonds whole. A small v is a vacancy.", "notes_with_values_in_HSE06_unless_they_name_another_method": ["Some of these results are doubtful; see the notes after them."], "band_gap_eV": {"HSE06": 3.21, "DD-r²SCAN": 3.69, "HISS": 4.06, "r²SCAN": 2.36}, "level_above_valence_band_eV": {"HSE06": 1.5, "DD-r²SCAN": 1.46, "HISS": 1.8, "r²SCAN": 0.72}, "distance_between_the_minima_u½Å": {"HSE06": 7.87, "DD-r²SCAN": 7.8, "HISS": 7.78, "r²SCAN": 7.96}, "longest_move_of_an_atom_Å": {"HSE06": 1.01, "DD-r²SCAN": 1.0, "HISS": 1.01, "r²SCAN": 1.01}, "part_of_each_relaxation_energy_from_ions_beyond_the_cell_eV": 0.14, "states": [{"charge": 2, "net_spin_μB": 0, "structure_in_HSE06": "One N lies between the sites, with 1 H at 1.02 Å, 1 N at 1.47 Å and 2 Ga at 1.84 to 2.14 Å. One H lies between the sites, with 1 N at 1.02 Å. One F lies 0.58 Å from a 4-fold site of N, with 3 Ga at 1.97 to 2.54 Å, 1 N at 2.36 Å and 1 H at 2.41 Å. Of the host's other atoms, these have drawn apart: N–Ga from 1.95 to 2.63 Å.", "relaxation_is_a_rough_one_from_an_extended_curve_in": "HSE06 and DD-r²SCAN", "relaxation_energy_eV": {"HSE06": 2.73, "DD-r²SCAN": 2.66, "HISS": 3.2, "r²SCAN": 1.87}, "phonon_energy_meV": {"HSE06": 48, "DD-r²SCAN": 47, "HISS": 51, "r²SCAN": 45}, "Huang_Rhys_factor": {"HSE06": 55.0, "DD-r²SCAN": 55.0, "HISS": 61.0, "r²SCAN": 40.0}}, {"charge": 1, "net_spin_μB": 1, "structure_in_HSE06": "One H lies between the sites, with 1 N at 1.02 Å. One F lies between the sites, with 2 Ga at 1.88 to 1.91 Å, 1 N at 2.07 Å and 1 H at 2.30 Å. Those two atoms are 2.30 Å apart. Of the host's other atoms, these have drawn apart: Ga–N from 1.95 to 3.09 Å and Ga–N from 1.95 to 2.80 Å.", "relaxation_is_a_rough_one_from_an_extended_curve_in": "HSE06, DD-r²SCAN, HISS and r²SCAN", "relaxation_energy_eV": {"HSE06": 4.18, "DD-r²SCAN": 4.39, "HISS": 4.78, "r²SCAN": 3.9}, "phonon_energy_meV": {"HSE06": 32, "DD-r²SCAN": 33, "HISS": 34, "r²SCAN": 32}, "Huang_Rhys_factor": {"HSE06": 130.0, "DD-r²SCAN": 130.0, "HISS": 140.0, "r²SCAN": 120.0}}], "electron_capture": {"reaction": "F_i–H_i(+2) + e⁻ → F_i–H_i(+1)", "centre": "attractive", "energy_released_eV": {"HSE06": 1.72, "DD-r²SCAN": 2.23, "HISS": 2.26, "r²SCAN": 1.64}, "barrier_rests_on_an_extended_curve_in": "HSE06, DD-r²SCAN, HISS and r²SCAN", "Marcus's_barrier_eV": {"HSE06": 0.22, "DD-r²SCAN": 0.12, "HISS": 0.19}, "no_cross_section": "No usable electron–phonon coupling was obtained."}, "hole_capture": {"reaction": "F_i–H_i(+1) + h⁺ → F_i–H_i(+2)", "centre": "repulsive", "energy_released_eV": {"HSE06": 1.5, "DD-r²SCAN": 1.46, "HISS": 1.8, "r²SCAN": 0.72}, "Marcus's_barrier_eV": {"HSE06": 0.28, "DD-r²SCAN": 0.3, "HISS": 0.3}, "no_cross_section": "No usable electron–phonon coupling was obtained."}, "agreement_between_methods": {"the_level_lies": {"in the gap's lower half": "HSE06, DD-r²SCAN, HISS and r²SCAN"}, "the_lower_barrier_on_the_curves_is": {"the hole's": "HSE06", "the electron's": "DD-r²SCAN and r²SCAN", "neither, within 0.05 eV or both too high": "HISS"}, "the_electron's_capture_is": {"not inverted": "HSE06, DD-r²SCAN, HISS and r²SCAN"}, "the_hole's_capture_is": {"not inverted": "HSE06, DD-r²SCAN, HISS and r²SCAN"}, "range_of_λ_among_the_hybrids_as_percent_of_its_mean": 15}, "atoms_in_HSE06": {"orbital_that_takes_the_carrier": "By Löwdin's projections at x = 0.44 and one k-point, which can make like atoms differ, it has 42% on N1 (mostly p) and 36% on N2 (mostly p), and 2% on the half of the atoms that is furthest from the defect.", "bonds_and_near_distances_that_change_most_Å_from_+2_to_+1": ["N2–N1 1.472 → 2.563", "N2–Ga1 2.635 → 1.944", "Ga4–N1 2.143 → 1.897", "Ga7–N2 2.065 → 1.929", "Ga3–F1 1.972 → 1.883", "N5–Ga1 1.815 → 1.900"], "columns": "atom | place at x = 0, in Å from the defect's middle | move to x = 1, in Å | moments at x = 0 and 1, in μB | Bader charges likewise", "nearest_atoms": ["N1 | 0.65 -0.05 -0.63 | -0.47 0.13 0.89 | 0.00 0.68 | -0.94 -1.05", "F1 | -0.69 0.90 1.06 | -0.44 0.26 0.39 | 0.00 0.10 | -0.83 -0.79", "H1 | 0.04 -0.85 -0.43 | -0.47 0.11 0.78 | 0.00 0.03 | 0.32 0.35", "N2 | 1.57 -0.45 -1.70 | -0.14 0.14 -0.25 | 0.00 0.07 | -1.13 -1.65", "Ga1 | -0.66 0.94 -1.47 | 0.45 -0.29 -0.04 | 0.00 0.02 | 1.67 1.71", "Ga2 | -2.13 -0.36 1.52 | -0.11 -0.03 0.06 | 0.00 0.00 | 1.74 1.74", "Ga3 | -0.30 2.78 1.51 | -0.01 0.07 0.03 | 0.00 0.00 | 1.74 1.75", "Ga4 | 1.56 -0.37 1.28 | 0.03 -0.02 0.16 | 0.00 0.02 | 1.70 1.69", "Ga5 | 1.47 -2.34 -1.20 | -0.10 0.22 -0.02 | 0.00 0.01 | 1.70 1.69", "N3 | 1.40 -2.22 0.76 | 0.01 0.02 0.00 | 0.00 0.03 | -1.68 -1.67", "Ga6 | -1.86 -2.10 -1.21 | 0.01 0.01 -0.01 | 0.00 0.00 | 1.70 1.69", "N4 | -1.83 -2.07 0.75 | -0.03 -0.01 0.01 | 0.00 0.00 | -1.68 -1.68", "N5 | -0.31 2.67 -1.88 | 0.06 -0.16 0.02 | 0.00 0.00 | -1.67 -1.68", "Ga7 | 1.34 -0.28 -3.75 | 0.04 -0.01 -0.13 | 0.00 0.01 | 1.68 1.69"]}, "curves_in_HSE06": {"columns": "x | Q in u½Å | the cell's energy in eV above its own minimum, of F_i–H_i(+2) | of F_i–H_i(+1). Brackets mark a point that the curve leaves out, as one charge's electrons are changing their state there or before it, and a dash one that wasn't obtained.", "points": ["-0.31 | -2.48 | 2.644 | (4.415)", "-0.25 | -1.93 | 1.440 | (3.227)", "-0.17 | -1.36 | 0.633 | (2.435)", "-0.11 | -0.85 | 0.224 | (2.036)", "0.00 | 0.00 | 0.000 | (1.825)", "0.11 | 0.87 | 0.162 | (1.995)", "0.22 | 1.75 | 0.535 | (2.348)", "0.33 | 2.62 | 0.987 | 1.980", "0.44 | 3.50 | 1.430 | 1.449", "0.56 | 4.37 | 1.809 | 0.996", "0.67 | 5.25 | 2.093 | 0.618", "0.78 | 6.12 | 2.278 | 0.308", "0.89 | 7.00 | 2.398 | 0.086", "1.00 | 7.87 | (2.524) | 0.000", "1.15 | 9.01 | (2.843) | 0.182", "1.26 | 9.91 | (3.320) | 0.622", "1.38 | 10.86 | (4.118) | 1.419", "1.50 | 11.82 | (5.298) | 2.622"]}, "host_crystal": {"primitive_cell_Å": ["3.1839 0.0000 0.0000", "-1.5920 2.7574 0.0000", "0.0000 0.0000 5.1846"], "supercell_matrix": [[3, -1, 1], [-2, -3, 2], [1, -2, -2]], "nearest_image_Å": 12.6, "means_over_directions_in_r²SCAN": {"optical_permittivity": 5.43, "static_permittivity": 9.95, "mean_longitudinal_optical_phonon_meV": 91}, "masses_of_one_band_and_valley_in_HSE06": {"electron": {"density_of_states": 0.2, "harmonic_mean": 0.2}, "hole": {"density_of_states": 1.4, "harmonic_mean": 0.51}}}, "notes_on_the_results": {"notes_with_values_in_HSE06_unless_they_name_another_method": ["The search for starts, in HSE06 or r²SCAN, met a state well under its own lowest F_i–H_i(+2), at this charge or another, in which the host had rearranged further or another defect had formed. That state wasn't taken as a start.", "At the other charge's structure F_i–H_i(+2) has a lower electronic state than the one whose values are given: by 0.70 eV in HISS (net spin 0 μB) and 0.42 eV in r²SCAN (net spin 0 μB).", "In F_i–H_i(+2) an atom has taken another's site.", "The search for starts, in HSE06 or r²SCAN, met a state well under its own lowest F_i–H_i(+1), at this charge or another, in which the host had rearranged further or another defect had formed. That state wasn't taken as a start.", "In HSE06, DD-r²SCAN, HISS and r²SCAN an atom moves by over 0.6 Å, so one straight vibration describes the change only roughly.", "In HISS the carrier changes its orbital on the defect between the minima. The curves keep to one orbital, so barriers beyond that change are less sure.", "In r²SCAN the relaxation energy of F_i–H_i(+2) is from a calculated point that the curves leave out, where the carrier has partly spread. The extended curve passes above it, at 2.47 eV, since the spreading lowers that point and the extension can overshoot."]}, "run_times": ["HSE06 relaxation and search for lower electronic states in our DFT code, 3 runs (158 atoms): 21 to 35 s each on one H100.", "HSE06 in our DFT code: both charges' relaxations, the points of both curves, and the searches for lower electronic states (158 atoms): 254 s on one H100.", "HSE06 relaxation of the perfect supercell, and band edges in the primitive cell, in our DFT code (156 atoms): 16 s on one H200.", "DD-r²SCAN in our DFT code: both charges' relaxations, the points of both curves, and the searches for lower electronic states (158 atoms): 324 s on one H100.", "DD-r²SCAN relaxation of the perfect supercell, and band edges in the primitive cell, in our DFT code (156 atoms): 23 s on one H200.", "HISS in our DFT code: both charges' relaxations, the points of both curves, and the searches for lower electronic states (158 atoms): 296 s on one H100.", "HISS relaxation of the perfect supercell, and band edges in the primitive cell, in our DFT code (156 atoms): 27 s on one H200.", "r²SCAN in our DFT code: both charges' relaxations, the points of both curves, and the searches for lower electronic states (158 atoms): 1,284 s on 32 vCPUs (AMD EPYC 9755).", "r²SCAN relaxation of the perfect supercell, and band edges in the primitive cell, in our DFT code (156 atoms): 24 s on 32 vCPUs (AMD EPYC)."]}